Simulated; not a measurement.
{"formula": "SrS3", "space_group": "Aea2", "property": "second-order optical susceptibility", "method": {"name": "r²SCAN perturbation theory to third order, for the electrons at low frequency with the ions held, on the structure from r²SCAN+rVV10", "program": "The DFT code, with our own scripts for the figures over directions", "known_error": "In our tests on CdTe, ZnGeP₂, GaAs and ZnO, whose gaps in r²SCAN are under 1.5 eV, the largest entries were 1.2, 1.2, 1.35 and 3.2 times those measured with infrared light (ZnO's by Zu et al., arXiv:2304.14532), and a smaller entry was far rougher."}, "notes": ["The response has local fields but no excitons, and keeps r²SCAN's own gap, which is about 1.5 eV on its k-mesh, though a mesh can miss the band edges.", "d is half of χ⁽²⁾, in Voigt's notation with x, y and z along a, b and c. Symmetry, and Kleinman's at low frequency, gives the entries that aren't listed, and all change sign in the inverted crystal.", "A powder's d is Kurtz and Perry's root mean square over orientations, which ignores phase matching. The largest d is a size, without its sign.", "The remaining notes are on the crystal's structure and ground state.", "A real form can lie above another if it is made at high pressure or temperature. DFT can also misrank two forms, as r²SCAN puts rutile above anatase, and hcp Co above bcc.", "The gap in r²SCAN+rVV10 is typically 20 to 30% too narrow, by our tests."], "caution": "The crystal's structure or ground state is in some doubt; see the notes after the results.", "values": {"powder_d_pm_per_V": 18.6, "largest_d_with_pump_and_harmonic_polarised_alike_pm_per_V": 32.4, "light_polarised_for_that_d": "at θ = 51° from z and φ = 0° from x", "d_pm_per_V": {"d31": -25.5, "d33": -13.3, "d32": 11.6}, "refractive_indices_for_light_polarised": {"along a": 2.202, "along b": 2.281, "along c": 2.198}, "miller_ratio_pm_per_V": 0.299}, "structure": {"cell": {"a": 6.825, "b": 8.121, "c": 7.088}, "sites": [["Sr", "4a", 0, 0, 0], ["S", "4a", 0, 0, 0.4635], ["S", "8b", 0.1394, 0.1673, 0.6405]], "relaxed_in": "r²SCAN+rVV10", "starting_structure": "a calculated one from the Materials Project"}, "ground_state": {"method": "r²SCAN+rVV10", "program": "dft", "energy_above_hull_meV_per_atom": 22, "magnetic_order": "none"}, "notes_on_the_results": {"notes": ["Miller's ratio is the powder's d over the cube of the mean linear susceptibility. The run bounds its own numerical error at 0.02 pm/V in an entry of d.", "The remaining notes are on the crystal's structure and ground state.", "In a separate calculation of its elastic constants at 0 K, a strain lowered the structure's energy, so it came out mechanically unstable. These values are for it undistorted.", "Another structure of this formula, one built by analogy with a form of BaS₃, in space group P-42_1m, lies 10 meV per atom below the crystal."]}, "run_times": {"this_property": ["r²SCAN DFPT Raman tensors and χ⁽²⁾ with their ground state (8 atoms, 100 k-points, 180-point k-mesh for the density and further k-points of its own for the field's response): 2.1 min on 16 vCPUs (AMD EPYC)."]}}